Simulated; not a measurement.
{"formula": "In2CrZr2Se6", "space_group": "C2/m", "property": "relaxed structure and formation energy", "method": {"name": "r²SCAN+rVV10", "program": "dft", "known_error": "On compounds with a large volume per atom in our tests, it missed measured formation enthalpies by 0.06 eV per atom and volumes by 1.7% on average. Its competing phases and elements may have used any of our builds. Put on one zero, their energies agreed within 0.13 meV per atom in nine of ten, but about one magnetic run in fifty ended in another state."}, "notes": ["A learned potential took the relaxation's first steps, and DFT finished it. No distortion of lower symmetry was looked for, except any that an order of spins or orbitals brings, so the crystal may be unstable against one.", "The hull is built from a list of measured and predicted phases of these elements, in the same method. Most of those were relaxed by a learned potential and then loosely by DFT, which in a few left the potential's cell as it was.", "In our tests the cohesive energies of 22 transition metals missed by 0.4 eV per atom on average, and a compound carries its elements' errors in proportion.", "A label such as Se1 counts that element's sites, in the structure's order.", "Our list of phases has no other structure of this formula, so none was compared.", "Its gap is called direct or indirect in the zone of the magnetic cell, which is twice as large as the crystal's primitive cell and folds its bands.", "r²SCAN+rVV10 can choose the wrong magnetic order, or give one to a crystal that really has none."], "caution": "Some of these results are doubtful; see the notes after them.", "values": {"formation_energy_eV_per_atom": -1.051, "energy_above_hull_meV_per_atom": 59, "cohesive_energy_eV_per_atom": 4.43, "band_gap_eV": 0.06, "gap_is_direct": false, "least_direct_gap_eV": 0.21, "density_g_per_cm3": 5.47, "volume_Å3_per_atom": 25.87, "magnetic_order": "antiferromagnetic", "kind_of_order_is_decided_in_this_method": false, "net_moment_μB_per_formula_unit": 0.0, "dimensions_of_bonding": 3, "is_polar": false, "nearest_neighbours_Å": {"Cr–Se": 2.59, "Zr–Se": 2.68, "In–Se": 3.11}, "neighbours": {"In": "6 Se (2 at 3.11, 2 at 3.13 and 2 at 3.17 Å)", "Cr": "6 Se (2 at 2.59 and 4 at 2.71 Å) [CrSe₆ octahedron]", "Zr": "6 Se (2 at 2.68, 2 at 2.70 and 2 at 2.72 Å) [ZrSe₆ octahedron]", "Se1": "1 Cr at 2.59 Å, 2 Zr at 2.72 Å and 2 In at 3.17 Å", "Se2": "2 Zr at 2.68 and 2.70 Å, 1 Cr at 2.71 Å and 2 In at 3.11 and 3.13 Å"}, "shortest_distances_of_other_pairs_Å": {"Cr–Zr": 3.74, "Zr–Zr": 3.74, "In–In": 3.79}, "lowest_mixture_of_other_formulas": [{"formula": "ZrSe2", "space_group": "P-3m1", "share_of_atoms": 0.545, "formation_energy_eV_per_atom": -1.57, "structure_is_from": "the Materials Project"}, {"formula": "Cr3Se4", "space_group": "C2/m", "share_of_atoms": 0.212, "formation_energy_eV_per_atom": -0.826, "structure_is_from": "the Materials Project"}, {"formula": "InSe", "space_group": "R3m", "share_of_atoms": 0.121, "formation_energy_eV_per_atom": -0.654, "structure_is_from": "the Materials Project"}, {"formula": "In", "share_of_atoms": 0.121}], "energy_above_that_mixture_meV_per_atom": 59}, "structure": {"cell": {"a": 6.58, "b": 11.399, "c": 7.898, "beta": 106.07}, "sites": [["In", "4g", 0, 0.1672, 0], ["Cr", "2c", 0, 0, 0.5], ["Zr", "4h", 0, 0.3285, 0.5], ["Se", "4i", 0.2574, 0, 0.305], ["Se", "8j", 0.2413, 0.1648, 0.709]], "relaxed_in": "r²SCAN+rVV10", "before_relaxation": {"source": "a calculated one from the Alexandria database", "space_group": "C2/m", "cell": {"a": 6.551, "b": 11.337, "c": 8.136, "beta": 106.31}, "sites": [["In", "4g", 0, 0.1734, 0], ["Cr", "2c", 0, 0, 0.5], ["Zr", "4h", 0, 0.3307, 0.5], ["Se", "4i", 0.2492, 0, 0.3023], ["Se", "8j", 0.2341, 0.1602, 0.7025]]}}, "notes_on_the_results": {"notes": ["Through its 6 Se, In shares edges with 3 In, 2 Cr and 4 Zr, and corners with 2 Cr and 4 Zr. Through its 6 Se, Cr shares edges with 4 In and 6 Zr, and corners with 4 In. Through its 6 Se, Zr shares edges with 4 In, 3 Cr and 3 Zr, and corners with 4 In.", "The formation energy is relative to fcc In, antiferromagnetic bcc Cr, ω-Zr (lower in r²SCAN+rVV10 than its usual form) and trigonal Se.", "The magnetic order is undecided, since the lowest states are too close to rank with confidence.", "Calculated moments can open a gap as narrow as this crystal's in one that is really a metal, as r²SCAN's do in TaSe₂, though a real gap may also be wider."]}, "run_times": {"relaxation_and_ground_state": ["The learned potential PET-OMat, first guess at the structure, which DFT may not use (11 atoms): 11 s on 4 vCPUs (AMD EPYC).", "r²SCAN+rVV10 single point (11 atoms, 36 k-points, spin-polarised): 23 s on 4 vCPUs (AMD EPYC).", "r²SCAN+rVV10 single point, 9 runs (spin-polarised, light settings): from 16 s (11 atoms, 180 k-points) to 36 s (22 atoms, 90 k-points) on 16 vCPUs (AMD EPYC), summing to 3.6 min.", "r²SCAN+rVV10 relaxation, 5 runs (spin-polarised): from 38 s (11 atoms, 384 k-points, 2 steps) to 66 s (11 atoms, 360 k-points, 4 steps) on 16 vCPUs (AMD EPYC), summing to 4.1 min.", "r²SCAN+rVV10 single point with band energies, 4 runs (22 atoms, 192 k-points, spin-polarised): from 56 s (bands at 30 k-points) to 1.8 min (bands at 130 k-points) on 16 vCPUs (AMD EPYC), summing to 5.0 min.", "Together these used 3.4 vCPU-hours."]}}